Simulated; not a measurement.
{"formula": "Co2PtSe6", "space_group": "C2/m", "property": "electric field gradients and quadrupole couplings", "method": {"name": "r²SCAN+rVV10", "program": "dft", "known_error": "In our tests on 74 crystals, 83 quadrupole couplings of various elements lay typically 10% from the measured ones, and within 25% four times in five, though small ones can be far off."}, "notes": ["The gradients are for atoms at rest. Vzz is the tensor's principal value of largest size. A coupling is the size of eQVzz/h, for the isotope's tabulated quadrupole moment Q (Stone, IAEA, INDC(NDS)-0833, 2021). A site's number counts its element's sites in the structure's order.", "Spin–orbit coupling is left out, which can move the gradients at and beside Pt. In our tests it moved some heavy elements' by next to nothing, and Bi's in Bi₂Se₃ by over half."], "caution": "Some of these results are doubtful; see the notes after them.", "structure": {"cell": {"a": 14.952, "b": 3.528, "c": 6.882, "beta": 101.61}, "sites": [["Co", "4i", 0.3281, 0, 0.6521], ["Pt", "2a", 0, 0, 0], ["Se", "4i", 0.17, 0, 0.1124], ["Se", "4i", 0.1684, 0, 0.5742], ["Se", "4i", 0.4905, 0, 0.7435]], "relaxed_in": "r²SCAN+rVV10", "starting_structure": "a calculated one from the Alexandria database"}, "values": {"sites": {"Co": {"Vzz_1e21_V_per_m2": 1.84, "asymmetry": 0.38, "Vzz_axis": "at 50° to its shortest bond (to Se)", "isotope": "59Co", "quadrupole_coupling_size_MHz": 18.6, "highest_NQR_line_MHz": 3.94}, "Pt": {"Vzz_1e21_V_per_m2": null}, "Se1": {"Vzz_1e21_V_per_m2": 11.2, "asymmetry": 0.31}, "Se2": {"Vzz_1e21_V_per_m2": 9.02, "asymmetry": 0.74}, "Se3": {"Vzz_1e21_V_per_m2": -9.06, "asymmetry": 0.34}}}, "ground_state": {"method": "r²SCAN+rVV10", "program": "dft", "energy_above_hull_meV_per_atom": 78, "magnetic_order": "none"}, "notes_on_the_results": {"notes": ["In 10²¹ V/m², Vzz comes out as +7.07 (asymmetry 0.31) at Pt. That isn't given as a value, since it's what is left of large parts that cancel, on which our codes have disagreed.", "By Löwdin's projections, Co's d orbitals hold 7.81 electrons, and dxy + dx²−y² − (dxz + dyz)/2 − dz² is +0.05, with z along the axis of Vzz. These counts move charge from anions to cations, so they compare only between sites with like neighbours, and to about 0.03 electron. A positive imbalance makes Vzz more positive, but uneven p orbitals, which aren't counted, often outweigh it.", "At Se1, Se2 and Se3, a coarser mesh of k-points may change the gradient by up to a quarter, or by 0.04 × 10²¹ V/m² where it is small.", "The remaining notes are on the crystal's structure and ground state.", "Started from a learned potential's guess instead, DFT relaxes the crystal into another form, with space group C2/m and 18.60 Å³ per atom, which is 38 meV per atom lower, and which the energy above the hull doesn't count."]}, "run_times": {"this_property": ["r²SCAN+rVV10 single point with electric field gradients, 2 runs (9 atoms): 19 s (1,152 k-points) and 27 s (2,304 k-points) on 16 vCPUs (AMD EPYC).", "r²SCAN+rVV10 single point (9 atoms, 576 k-points): 19 s on 16 vCPUs (AMD EPYC).", "Together these used 17 vCPU-minutes."]}}